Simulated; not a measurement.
{"formula": "NaAlGe2O6", "space_group": "C2/c", "property": "spin–orbit splittings at the band edges", "method": {"name": "r²SCAN with spin–orbit coupling", "program": "dft", "known_error": "In our tests on 11 semiconductors with no atom heavier than tellurium, r²SCAN's split-off energies were typically 5% under the measured ones (in Carrier and Wei, arXiv:cond-mat/0403409), while its gaps are usually too narrow, and its spin splittings have had only one test against measurement (Sakano et al., arXiv:1205.3005)."}, "notes": ["The bands, and so the gap, were made self-consistent with spin–orbit coupling, with no atom moved.", "The crystal has an inversion, which with time reversal keeps every level twofold, so no band's spins are split.", "Coordinates of k are in the reciprocal axes of the conventional cell.", "The remaining notes are on the crystal's structure and ground state.", "The gap in r²SCAN is typically 20 to 30% too narrow, by our tests."], "values": {"r²SCAN_gap_without_the_coupling_eV": 4.29, "r²SCAN_gap_with_the_coupling_eV": 4.29, "valence_top_at": "near k = (1, 0, −0.38)", "conduction_bottom_at": "Γ", "valence_spin_splitting_meV": 0, "valence_spin_splitting_coefficient_α_eV_Å": 0, "conduction_spin_splitting_meV": 0, "conduction_spin_splitting_coefficient_α_eV_Å": 0}, "structure": {"cell": {"a": 9.905, "b": 10.255, "c": 5.511, "beta": 111.97}, "sites": [["Na", "4e", 0, 0.107, 0.25], ["Al", "4e", 0, 0.7963, 0.25], ["Ge", "8f", 0.1879, 0.417, 0.1885], ["O", "8f", 0.0977, 0.2756, 0.0505], ["O", "8f", 0.1228, 0.0968, 0.6877], ["O", "8f", 0.142, 0.4542, 0.4606]], "relaxed_in": "r²SCAN", "starting_structure": "a calculated one from the Alexandria database"}, "ground_state": {"method": "r²SCAN", "program": "dft", "energy_above_hull_meV_per_atom": 27, "magnetic_order": "none"}, "notes_on_the_results": {"notes": ["Without the coupling, neither edge is a threefold level that lies clear of the other bands, so no split-off energy is given.", "The remaining notes are on the crystal's structure and ground state.", "Another structure of this formula, one from our own calculations in space group C2/c too but with its atoms arranged differently, lies 27 meV per atom below the crystal."]}, "run_times": {"this_property": ["r²SCAN+SOC single point with band energies (20 atoms, 36 k-points, with a search for the band edges over many further k-points): 15 s on 16 vCPUs (Intel Xeon)."]}}